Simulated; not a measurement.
{"formula": "Hg2Cd2ZnSe5", "space_group": "I-4m2", "property": "Raman spectrum", "method": {"name": "harmonic modes at Γ, from force constants by displacements in r²SCAN+rVV10, and Born charges and Raman tensors by perturbation theory in r²SCAN, with Placzek's formula for a powder's areas at 532 nm and 300 K, off resonance", "program": "The DFT code, with our own scripts for the modes, their symmetries and their areas", "known_error": "In our tests on 40 insulators, half of 110 measured Raman lines were met within 1.4%, and nine in ten within 7%."}, "notes": ["Strongest means of largest area. Widths aren't calculated, and a narrow line may stand taller.", "Only a few kinds of bond are examined in naming a mode's motion, so it may also stretch others.", "The values leave out spin–orbit coupling."], "caution": "Some of these results are doubtful; see the notes after them.", "structure": {"cell": {"a": 4.239, "c": 30.427}, "sites": [["Hg", "4e", 0, 0, 0.1977], ["Cd", "4e", 0, 0, 0.406], ["Zn", "2a", 0, 0, 0], ["Se", "2c", 0, 0.5, 0.25], ["Se", "4f", 0, 0.5, 0.0424], ["Se", "4f", 0, 0.5, 0.6452]], "relaxed_in": "r²SCAN+rVV10", "starting_structure": "a calculated one, made by putting other elements into a structure from the Materials Project or the Crystallography Open Database and relaxing it with the learned potential PET-OMat"}, "values": {"lines_allowed_by_symmetry": 18, "strongest_line_cm-1": null, "strongest_line_percent_of_area": null, "strongest_line_efficiency_1e-9_per_cm_per_sr": null, "total_efficiency_1e-9_per_cm_per_sr": null, "lines": [{"frequency_cm-1": 9, "symmetry": "E", "area_percent_of_strongest": null, "kinetic_energy_and_motion": "Hg 83%"}, {"frequency_cm-1": 23, "symmetry": "E", "area_percent_of_strongest": null, "kinetic_energy_and_motion": "Hg 43%, Cd 26%, Se 26%"}, {"frequency_cm-1": 35, "symmetry": "E", "area_percent_of_strongest": null, "kinetic_energy_and_motion": "Cd 59%, Se 35%"}, {"frequency_cm-1": 55, "symmetry": "E", "area_percent_of_strongest": null, "kinetic_energy_and_motion": "Zn 38%, Se 36%, Cd 26%"}, {"frequency_cm-1": 68, "symmetry": "A1", "area_percent_of_strongest": null, "kinetic_energy_and_motion": "Hg 43%, Cd 29%, Se 28%"}, {"frequency_cm-1": 69, "symmetry": "B2", "area_percent_of_strongest": null, "kinetic_energy_and_motion": "Hg 39%, Se 34%"}, {"frequency_cm-1": 108, "symmetry": "A1", "area_percent_of_strongest": null, "kinetic_energy_and_motion": "Hg 50%, Cd 35%"}, {"frequency_cm-1": 135, "symmetry": "E", "area_percent_of_strongest": null, "kinetic_energy_and_motion": "Se 77%, Hg 20%"}, {"frequency_cm-1": 140, "symmetry": "B2", "area_percent_of_strongest": null, "kinetic_energy_and_motion": "Cd 34%, Se 33%, Zn 29%"}, {"frequency_cm-1": 156, "symmetry": "E", "area_percent_of_strongest": null, "kinetic_energy_and_motion": "Se 82%"}, {"frequency_cm-1": 156, "symmetry": "B2", "area_percent_of_strongest": null, "kinetic_energy_and_motion": "Se 69%"}, {"frequency_cm-1": 179, "symmetry": "E", "area_percent_of_strongest": null, "kinetic_energy_and_motion": "Se 63%, Cd 29%; stretches Cd–Se"}, {"frequency_cm-1": 180, "symmetry": "A1", "area_percent_of_strongest": null, "kinetic_energy_and_motion": "Se 95%"}, {"frequency_cm-1": 181, "symmetry": "E", "area_percent_of_strongest": null, "kinetic_energy_and_motion": "Se 70%, Cd 28%; stretches Cd–Se"}, {"frequency_cm-1": 184, "symmetry": "B2", "area_percent_of_strongest": null, "kinetic_energy_and_motion": "Se 79%, Cd 19%"}, {"frequency_cm-1": 195, "symmetry": "E", "area_percent_of_strongest": null, "kinetic_energy_and_motion": "Se 60%, Zn 38%; stretches Zn–Se"}, {"frequency_cm-1": 201, "symmetry": "A1", "area_percent_of_strongest": null, "kinetic_energy_and_motion": "Se 63%, Cd 35%; stretches Cd–Se"}, {"frequency_cm-1": 207, "symmetry": "B2", "area_percent_of_strongest": null, "kinetic_energy_and_motion": "Zn 49%, Se 48%; stretches Zn–Se"}], "optical_modes_by_where_symmetry_allows_them": {"Raman": "4A1", "Raman and infrared": "5B2 + 9E"}, "mean_electronic_permittivity": null}, "ground_state": {"method": "r²SCAN+rVV10", "program": "dft", "energy_above_hull_meV_per_atom": 23, "magnetic_order": "none"}, "notes_on_the_results": {"notes": ["In r²SCAN+rVV10 the crystal has almost no gap, so any laser would be in resonance.", "In r²SCAN+rVV10 the least direct gap is only 0.28 eV, under our limit of 0.3 eV, below which the response to a field may not be converged.", "In r²SCAN+rVV10 the least direct gap is only 0.28 eV, under our limit of 0.7 eV, below which a response of third order depends strongly on the gap, and may not be converged. So the lines' areas, the permittivity and any longitudinal frequency are unsettled, and nothing that rests on them counts as a value.", "Its lines under 50 cm⁻¹ aren't counted among the strongest, in the shares or in the efficiencies. They lie close to the laser's own line, and their areas go nearly as the inverse square of an unsure frequency. As calculated, and in percent of the strongest line above 50 cm⁻¹, those areas are 262 at 9, 250 at 23 and 9 at 35 cm⁻¹.", "By the unsettled areas, the line of largest area above 50 cm⁻¹, at 68 cm⁻¹ and of symmetry A1, has an efficiency of 987 × 10⁻⁹ per cm and steradian, and 21% of the area of all the transverse lines above 50 cm⁻¹. Together, they have 4682 × 10⁻⁹ per cm and steradian.", "The line at 55 cm⁻¹ is 92% as strong as the strongest, so a small error could make them change places.", "In the vibration at 68 cm⁻¹, with the largest move of an atom taken as 0.1 Å, the first-order changes of length include +0.03 Å for Zn–Se (2.48 Å long), 0.00 to +0.03 Å for Cd–Se (2.63 to 2.64 Å long) and −0.05 to −0.01 Å for Hg–Se (2.65 Å long).", "For the three strongest lines above 50 cm⁻¹ by the unsettled areas, the sites with at least 15% of the kinetic energy are: Hg (43%), Cd (29%) and Se3 (22%) in the A1 line at 68 cm⁻¹; Zn (38%), Se2 (36%) and Cd (26%) in the E line at 55 cm⁻¹; Se1 (40%), Se3 (36%) and Hg (20%) in the E line at 135 cm⁻¹. An element's sites are numbered in the structure's order.", "With a least direct gap of only 0.28 eV in r²SCAN+rVV10, the Raman strengths are rough, and in our test a gap of 1.2 eV gave ZnO the wrong strongest line. They grow fast as a gap narrows, so any error in the gap shows in them, and a laser of 2.33 eV that is near the real gap, or above it, gives other strengths, by resonance.", "The lowest frequency is too near zero to tell whether the crystal would distort, since for such a vibration a real one under 20 cm⁻¹ can't be told from an imaginary one.", "Polar modes are given at their transverse frequencies, with only the Raman area that is scattered within about 15 cm⁻¹ of those. Their longitudinal and oblique waves scatter at other frequencies, up to 216 cm⁻¹, and are left out of the lines, the total and the shares.", "Its harmonic spectrum, by frozen waves, leaves it unsettled whether any mode is imaginary.", "The remaining notes are on the crystal's structure and ground state.", "In r²SCAN+rVV10, a gap as narrow as this crystal's is often half the real one, or less."]}, "run_times": {"this_property": ["r²SCAN+rVV10 finite-difference Γ-point phonons with their ground state (10 atoms, 243 k-points): 11 s on one H100 GPU.", "r²SCAN+rVV10 finite-difference Γ-point phonons with their ground state (10 atoms, 675 k-points): 6.0 min on 16 vCPUs (AMD EPYC).", "r²SCAN DFPT permittivity and Born charges with their ground state (10 atoms, 243 k-points, further k-points of its own for the field's response): 7.0 min on 4 vCPUs (Intel Xeon Platinum 8488C).", "r²SCAN DFPT Raman tensors and χ⁽²⁾ with their ground state (10 atoms, 49 k-points, 200-point k-mesh for the density and further k-points of its own for the field's response): 14 min on 16 vCPUs (AMD EPYC).", "Together these used 5.8 vCPU-hours and 11 s of an H100."]}}